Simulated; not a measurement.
{"formula": "GaSe", "space_group": "P6_3/mmc", "property": "point defect", "of": {"defect": "O on Se's site"}, "method": {"name": "r²SCAN+rVV10 supercell at one k-point, searched from several starting structures in PBEsol, corrected for its size, and set against HSE06's band edges", "program": "VASP 6.6.1, with our DFT code for the band edges and the permittivity, and pydefect 0.10.1 for the correction", "known_error": "This sort of defect wasn't checked systematically, but donors' levels deeper than 0.1 eV were 0.4 eV from measured ones on average, and anion vacancies' 0.6 eV; formation energies were 0.5 eV off for Schottky and Frenkel pairs, nearly all in halides, and a like calculation of neutral oxygen vacancies was 0.8 eV off."}, "notes": ["Charges from +2 to −2 were calculated, in a supercell of 56 atoms whose images lie 9.9 Å apart. There, at one mean-value k-point, away from Γ, VASP relaxed 15 defect structures with PBEsol, and then, with r²SCAN+rVV10, the best at each charge that the defect held. A relaxation stops, often at its first step in the second functional, once it is predicted to gain under 4 meV more in the first or 8 meV in the second, and that gain is counted. One that runs out of steps may have up to 50 meV left. The size correction (after Kumagai and Oba) uses a static permittivity of 6.0 to 10.3 by axis.", "O₂ is taken as no richer than at 1000 K and 1 bar, and all else is at 0 K.", "The remaining notes are on the crystal's structure and ground state.", "The gap in r²SCAN+rVV10 is typically 20 to 30% too narrow, by our tests."], "caution": "Some of these results are doubtful; see the notes after them.", "values": {"host_band_gap_eV": 1.88, "stable_charges": [0], "transition_levels": [], "formation_energy_with_fermi_level_at_valence_band_top_eV": {"0": 0.93, "-1": 3.08, "-2": 4.93}, "formation_energy_with_fermi_level_in_mid_gap_eV": 0.93, "growth_for_these_energies": {"favours_the_defect": "most", "chemical_potentials_from_elements_at_0_K_eV": {"O": -3.59, "Se": -1.35}, "in_equilibrium_with": ["solid GaO from our own calculations"]}}, "structure": {"cell": {"a": 3.754, "c": 16.115}, "sites": [["Ga", "4f", "1/3", "2/3", 0.1745], ["Se", "4f", "1/3", "2/3", 0.6027]], "relaxed_in": "r²SCAN+rVV10", "starting_structure": "a measured one from the Crystallography Open Database"}, "ground_state": {"method": "r²SCAN+rVV10", "program": "our DFT code", "energy_above_hull_meV_per_atom": 0, "magnetic_order": "none"}, "notes_on_the_results": {"notes": ["Aligned by the mean electrostatic potential, HSE06's valence-band top lies 0.19 eV below r²SCAN+rVV10's, and its conduction-band bottom 0.26 eV above r²SCAN+rVV10's, whose gap is 1.44 eV with the supercell's settings. Unless it is said below, a deep level stays put while those edges move, so its depth changes by that edge's shift.", "The defect is neutral at every Fermi level, with no level in the gap. No negative state was found to be stable in the gap (though the crossing (0/−2) lies only 0.12 eV inside the conduction band).", "At a charge of 0, it has 3 Ga at 1.98 Å, where Se had 3 Ga at 2.46 Å, and lies 0.7 Å off the site.", "At a charge of −2 it or the atoms near it can rearrange, but the best such structure that was found misses being stable by 0.24 eV where it comes nearest: it has 3 Ga at 1.88 to 2.08 Å, where Se had 3 Ga at 2.46 Å, and lies 0.6 Å off the site, and one Ga atom has moved 0.7 Å towards the defect's site.", "With the Fermi level at the valence-band top, the formation energy is 5.13 eV at a charge of +2. By these runs that charge is never stable, and in a larger cell the defect may not keep it.", "At a charge of −1, where it isn't stable, the last carriers may be the band's own, which only so small a cell holds near the defect. An electron that might trap itself beside it wasn't sought. Only the nearest neighbours are listed, so longer bonds may be left out."]}, "run_times": {"this_property": ["Our DFT code, r²SCAN single point, 2 runs (8 atoms): 7 s (72 k-points) and 7 s (300 k-points) on 4 vCPUs (AMD EPYC).", "Our DFT code, r²SCAN single point with band energies, 3 runs (8 atoms): from 6 s (72 k-points, bands at 8 k-points) to 11 s (72 k-points, bands at 56 k-points) on 4 vCPUs (AMD EPYC), summing to 23 s.", "Our DFT code, HSE06 single point with band energies (8 atoms, 98 k-points, bands at 3 k-points): 51 s on 16 vCPUs (AMD EPYC).", "Our DFT code, r²SCAN DFPT Γ-point phonons, permittivity and Born charges with their ground state (8 atoms, 128 k-points, 432-point k-mesh for the density and further k-points of its own for the field's response): 32 s on 16 vCPUs (AMD EPYC).", "pydefect, finite-size charge corrections, 16 runs: 2 to 4 s each on 4 vCPUs (AMD EPYC), summing to 43 s.", "Its runs, timed or not, include those on the perfect crystal, and any on an element, but not those behind its hull of competing phases."]}}